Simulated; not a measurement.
{"formula": "Cr2ZrTaO8", "space_group": "Cmmm", "property": "magnetic ground state among collinear orders", "method": {"name": "r²SCAN", "program": "dft", "known_error": "On oxides and halides that come out as metals without a U in our tests, it told rightly whether a magnet has a net moment or is an antiferromagnet in 25 of 44, and gave moments to 32 of 38 that have no magnetic order. Its competing phases and elements may have used any of our builds. Put on one zero, their energies agreed within 0.13 meV per atom in nine of ten, but about one magnetic run in fifty ended in another state."}, "notes": ["The moments are spins alone, and a site's is that within a sphere whose radius is about 0.4 of its atom's shortest bond.", "A label such as O1 counts that element's sites, in the structure's order.", "The values with spin–orbit coupling rest on a further run, with no atom moved and the spins started along c. All the others leave it out.", "The polarisation is averaged over about 0.1 eV.", "Without a U, r²SCAN can turn an insulating oxide or halide with moments into a metal.", "r²SCAN can give a metal moments that are too large, or that the real one lacks, and can choose the wrong order."], "caution": "Some of these results are doubtful; see the notes after them.", "structure": {"cell": {"a": 6.544, "b": 6.535, "c": 6.162}, "sites": [["Cr", "4k", 0, 0, 0.2501], ["Zr", "2b", 0.5, 0, 0], ["Ta", "2c", 0.5, 0, 0.5], ["O", "4g", 0.1831, 0, 0], ["O", "4h", 0.1931, 0, 0.5], ["O", "8n", 0, 0.2982, 0.2623]], "relaxed_in": "r²SCAN", "starting_structure": "a calculated one from the Alexandria database"}, "values": {"magnetic_order": "ferromagnetic", "kind_of_order_is_decided_in_this_method": true, "net_moment_μB_per_formula_unit": 5.0, "magnetisation_T": 0.44, "site_moments_μB": {"Cr": 2.15, "O1": -0.07, "O2": -0.05}, "spin_polarisation_at_fermi_level_percent": 100, "whole_band_gap_of_the_insulating_spin_eV": 2.93, "with_spin_orbit": {"sizes_of_spin_moments_μB": {"Cr": 2.15}, "net_spin_moment_μB_per_formula_unit": 5.0}, "without_it_on_the_same_k_points": {"sizes_of_spin_moments_μB": {"Cr": 2.15}, "net_spin_moment_μB_per_formula_unit": 5.0}, "list_of_orders": [{"order": "parallel spins", "energy_meV_per_magnetic_atom": 0}, {"order": "spins opposed in none of the Cr–Cr pairs at 3.08 Å and 1/4 at 4.62 Å", "energy_meV_per_magnetic_atom": 12.9}, {"order": "spins opposed in none of the Cr–Cr pairs at 3.08 Å and half at 4.62 Å", "energy_meV_per_magnetic_atom": 31}, {"order": "spins opposed in half of the Cr–Cr pairs at 3.08 Å and none at 4.62 Å", "energy_meV_per_magnetic_atom": 33}, {"order": "spins opposed in all of the Cr–Cr pairs at 3.08 Å and all at 4.62 Å", "energy_meV_per_magnetic_atom": 113}]}, "ground_state": {"method": "r²SCAN", "program": "dft", "energy_above_hull_meV_per_atom": 69}, "notes_on_the_results": {"notes": ["By their coarse meshes of k-points, the list's energies can be several meV off.", "This is the lowest state found from 14 collinear starts. The list's distances and energies, per Cr, are from rougher runs with fewer k-points, on the structure relaxed from parallel spins. With the two compared states relaxed and with the full k-points, the best other state of short period (spins opposed in none of the pairs at 3.08 Å and half at 4.62 Å) lies 29 meV per Cr higher. An order that turns over less often, as with two layers up and two down, or unevenly, as with one spin in four, lies closer to parallel spins, at +12.6 meV per Cr with the full k-points, but isn't counted as the best other state. The list leaves out further states, from +46 up.", "The ground state's Fermi level lies about 0.6 eV below a gap of about 0.8 eV, with 1 hole between them for every 12 atoms. It is a half-metal, with its gap in the minority spin."]}}